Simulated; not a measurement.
{"formula": "Li4TaVO6", "space_group": "C2", "property": "effective masses", "method": {"name": "r²SCAN+U without spin–orbit coupling or phonons, as the bare bands' conductivity masses, averaged over each edge's carriers at 300 K", "program": "The DFT code and BoltzTraP2 26.3.1"}, "notes": ["A carrier's mass is the harmonic mean over directions.", "The distance to the next band is the least at one k-point, among the states within 0.1 eV of the edge.", "The masses are averaged over magnetic domains.", "The moments are held in their order, which a real crystal may have lost at 300 K. Another order, even of nearly the same energy, can halve or double a heavy mass.", "These masses can depend strongly on the U, and with the same U two codes differed by a quarter in one of our tests. Real carriers in such a crystal may hop as small polarons, which are left out.", "The remaining notes are on the crystal's structure and ground state.", "In our tests on oxides, the gap in r²SCAN with a U missed measured ones by 0.5 eV on average, and was about as often too wide as too narrow.", "r²SCAN+U can choose the wrong magnetic order, or give one to a crystal that really has none."], "caution": "Some of these results are doubtful; see the notes after them.", "structure": {"cell": {"a": 5.16, "b": 8.843, "c": 5.142, "beta": 110.22}, "sites": [["Li", "2a", 0, 0, 0], ["Li", "2a", 0, 0.3162, 0], ["Li", "2a", 0, 0.6737, 0], ["Li", "2b", 0, 0.1608, 0.5], ["Ta", "2b", 0, 0.4906, 0.5], ["V", "2b", 0, 0.8307, 0.5], ["O", "4c", 0.2244, 0.6601, 0.7302], ["O", "4c", 0.246, 0.4858, 0.2718], ["O", "4c", 0.2459, 0.3382, 0.738]], "relaxed_in": "r²SCAN+U (U = 1 eV on V)", "starting_structure": "a calculated one from the Open Quantum Materials Database"}, "values": {"electron_mass_mₑ": 3.9, "electron_masses_by_direction_mₑ": {"at 4° from [101]": 2.4, "along b": 3.8, "at 4° from [10−1]": 11}, "electron_density_of_states_mass_mₑ": 3.6, "effective_density_of_conduction_states_at_300_K_per_cm3": 1.7e+20, "distance_to_the_next_conduction_band_of_its_spin_eV": 0.9, "hole_mass_mₑ": 23, "hole_masses_by_direction_mₑ": {"along b": 18, "at 11° from [101]": 21, "at 11° from [10−1]": 37}, "hole_density_of_states_mass_mₑ": 20, "effective_density_of_valence_states_at_300_K_per_cm3": 2.2e+21, "distance_to_the_next_valence_band_of_its_spin_eV": 0.0}, "ground_state": {"method": "r²SCAN+U", "program": "dft", "energy_above_hull_meV_per_atom": 11, "magnetic_order": "antiferromagnetic"}, "notes_on_the_results": {"notes": ["The gap of these bands, 1.51 eV, is well under HSE06's, 2.93, but HSE06 can overstate the gaps of such compounds, so either may be the nearer.", "The magnetic cell is twice as large as the crystal's primitive cell. That folds the bands, so the next band can be the same one, brought from another wavevector."], "on_the_method": {"known_error": "We have no test on magnets or on bands as narrow as its electrons' and holes', whose masses depend strongly on the functional and the U, and whose real carriers often hop as small polarons."}}, "run_times": {"this_property": ["r²SCAN+U single point with band energies, 5 runs (24 atoms, 224 k-points, spin-polarised): from 59 s (bands at 1 k-point) to 3.0 min (bands at 320 k-points) on 16 vCPUs (Intel Xeon), summing to 9.5 min.", "BoltzTraP2, band interpolation and Boltzmann transport (24 atoms, 6 bands, 385 irreducible k-points): 7 s on 4 vCPUs (AMD EPYC).", "Together these used 2.5 vCPU-hours."]}}